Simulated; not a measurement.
{"formula": "La2Pt6GaB", "space_group": "I4mm", "property": "electric field gradients and quadrupole couplings", "method": {"name": "r²SCAN", "program": "dft", "known_error": "These runs use's own PAW data, which differ from the ground state's."}, "notes": ["The gradients are for atoms at rest. Vzz is the tensor's principal value of largest size. A coupling is the size of eQVzz/h, for the isotope's tabulated quadrupole moment Q (Stone, IAEA, INDC(NDS)-0833, 2021). A site's number counts its element's sites in the structure's order.", "Spin–orbit coupling is left out, which can move the gradients at and beside Pt. In our tests it moved some heavy elements' by next to nothing, and Bi's in Bi₂Se₃ by over half."], "caution": "Some of these results are doubtful; see the notes after them.", "structure": {"cell": {"a": 5.861, "c": 10.635}, "sites": [["La", "4b", 0, 0.5, 0], ["Pt", "2a", 0, 0, 0.054], ["Pt", "2a", 0, 0, 0.5704], ["Pt", "8c", 0.2366, 0.2366, 0.7498], ["Ga", "2a", 0, 0, 0.3496], ["B", "2a", 0, 0, 0.8529]], "relaxed_in": "r²SCAN", "starting_structure": "a calculated one from the Alexandria database"}, "values": {"sites": {"La": {"Vzz_1e21_V_per_m2": 2.26, "asymmetry": 0.08, "isotope": "139La", "quadrupole_coupling_size_MHz": 11.2, "highest_NQR_line_MHz": 2.41}, "Pt1": {"Vzz_1e21_V_per_m2": -36.6, "asymmetry": 0.0, "Vzz_axis": "along c (towards a neighbouring B)"}, "Pt2": {"Vzz_1e21_V_per_m2": -33.3, "asymmetry": 0.0, "Vzz_axis": "along c (towards a neighbouring Ga)"}, "Pt3": {"Vzz_1e21_V_per_m2": 18.3, "asymmetry": 0.52, "Vzz_axis": "at 56° to its shortest bond (to B)"}, "Ga": {"Vzz_1e21_V_per_m2": -4.32, "asymmetry": 0.0, "isotope": "69Ga", "quadrupole_coupling_size_MHz": 17.9, "highest_NQR_line_MHz": 8.93}, "B": {"Vzz_1e21_V_per_m2": -0.7, "asymmetry": 0.0, "isotope": "11B", "quadrupole_coupling_size_MHz": 0.691, "highest_NQR_line_MHz": 0.345}}}, "ground_state": {"method": "r²SCAN", "program": "dft", "energy_above_hull_meV_per_atom": 37, "magnetic_order": "none"}, "notes_on_the_results": {"notes": ["By Löwdin's projections in the DFT code, Pt1's d orbitals hold 8.94 electrons, and dxy + dx²−y² − (dxz + dyz)/2 − dz² is +0.15, with z along the axis of Vzz; Pt2's d orbitals hold 9.02 electrons, and dxy + dx²−y² − (dxz + dyz)/2 − dz² is +0.07, with z along the axis of Vzz; Pt3's d orbitals hold 8.99 electrons, and dxy + dx²−y² − (dxz + dyz)/2 − dz² is −0.07, with z along the axis of Vzz. These counts move charge from anions to cations, so they compare only between sites with like neighbours, and to about 0.03 electron. A positive imbalance makes Vzz more positive, but uneven p orbitals, which aren't counted, often outweigh it.", "The gradient at Pt1, Pt2 and Pt3 is what is left of large parts that cancel.", "At La, Ga and B, a coarser mesh of k-points may change the gradient by up to a quarter, or by 0.04 × 10²¹ V/m² where it is small.", "We haven't compared a gradient at Pt1, Pt2 and Pt3 with measurement, so the known error doesn't cover it."]}, "run_times": {"this_property": ["r²SCAN single point with electric field gradients (10 atoms, 2,304 k-points): 2.0 min on 4 vCPUs (Intel Xeon).", "r²SCAN single point with electric field gradients on a coarser k-mesh as a check (10 atoms, 1,024 k-points): 44 s on 4 vCPUs (Intel Xeon).", "r²SCAN single point (10 atoms, 600 k-points): 50 s on 4 vCPUs (Intel Xeon).", "Together these used 14 vCPU-minutes."]}}